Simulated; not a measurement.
{"step": "Ni(dmap)2* → Ni(dmap)* + dmap*", "abbreviations": {"dmap": "1-dimethylamino-2-propoxide, C5H12NO"}, "face": "NiAl(110)", "about": "Part of a network of reactions for the thermal atomic layer deposition of NiAl on itself. The slab was cut from the crystal at rev-vdW-DF2's lattice (a = 2.881 Å), and is 6.2 Å thick, with its lowest 50% of atoms held and Al and Ni outermost. In rev-vdW-DF2 it had the lowest surface energy of 8 endings of 5 low-index faces that aren't polar, each in its smallest cell, at chemical potentials midway between those of the film's equilibria with its two neighbouring solids. In rev-vdW-DF2's tests of this slab with Cl, CO and an adatom, a finer k-mesh than the energies' moved an energy of adsorption by up to 0.02 eV (1.2%), a wider cell (where the site was the same) by 0.01 eV (1.1%), and more held layers by 0.04 eV (2.9%), where the percentages are of those energies' mean size.", "method": "Plane-wave PAW DFT in our DFT code. rev-vdW-DF2 made the structures and vibrations, from starts that learned potentials proposed, and r²SCAN+rVV10, optB88-vdW and RPBE are single points on those structures. optB88-vdW is close kin to rev-vdW-DF2, so their agreement shows little, and RPBE has no dispersion, so it binds large fragments too weakly. A star marks what is adsorbed. Each fragment is alone in its cell on a clean face, where a film that grows is crowded and rough. Energies are electronic, with no zero-point energy unless they say so. The slab is Al56Ni56, with its lowest 56 atoms held, in a cell of 1.64 nm² by 25 Å, with a dipole correction. Its k-mesh is 2×2 shifted for structures and 3×3 for energies, which are extrapolated from a Gaussian smearing of 0.2 eV. Each energy had a search for lower electronic states. rev-vdW-DF2's also tested for a magnet, and the other methods have spin only where it found one. Wavenumbers are with the slab held still, so by the reduced mass the stretch of a bond to one of its atoms is too low, by up to about half where that atom is much the lighter. Reactants and products are each at their lowest found, and apart, from runs that aren't among those timed here. For a metal complex that any cycle doses, a whole silane, H2, O2, O3 and N2O, that is only among the forms in which it lands from the gas. Free molecules and solids were relaxed in rev-vdW-DF2 too, in cells and meshes of their own, and each method has one cutoff for them and the slab. Atoms count as bonded within 1.22 times the sum of their covalent radii plus 0.1 Å, and hollows of different stacking aren't told apart.", "search": "The learned potential PET-MAD began 32 scans, and refined the lowest. Another learned potential climbed from 32 copies of the lowest tops. A second search began from a low pose of Ni(dmap)2* that DFT had relaxed. DFT tried 4 of the lowest paths, and a lower one may exist. Moves between sites and conformers are taken to be faster than the step. One calculator jumped between all these structures, which is the likely cause of any warning on its trajectory's energy.", "known_errors": ["Against 15 barriers of small molecules on Ru, Rh, Ir and NiAl, derived from measurements (three are those of functionals that match molecular beams, one of them RPBE), the mean absolute error was 0.41 eV (46% of the mean size) in rev-vdW-DF2, 0.50 (55%) in r²SCAN+rVV10, 0.35 (39%) in optB88-vdW and 0.16 (18%) in RPBE. On average rev-vdW-DF2 put the 7 from the gas 0.56 eV (77%) too low, the 5 splittings on the surface 0.29 eV (31%) too low and the 3 recombinations 0.28 eV (22%) too high. In rev-vdW-DF2, 29 differences between them of over 0.2 eV (0.87 on average) were 58% off, and 86% had the right sign. So rev-vdW-DF2 missed our pass mark (0.2 eV and 25%, with differences under 50% off and 85% right in sign). RPBE met it. Trends between faces are barely tested. No measured case had a halogen, a precursor or a large ligand, or was on Mo or a silicide.", "In all 26 whole reactions that were checked against tabulated enthalpies (of metal halides, carbonyls and RuO₄), all four methods put the way from the gaseous precursor to the film too far uphill, by a mean 1.6 to 1.9 eV a molecule (47% to 57% of the mean size). Their spread doesn't show this error, and how it's shared among the steps is unknown.", "A random 162 steps were searched again on PET-MAD alone, about three times as hard and from another seed. In rev-vdW-DF2 its top was over 0.1 eV lower (about 14% of a typical barrier) in 24, and that much higher in 11. Only 10 of the lower ones were converged saddles that lead to the products, and those were at most 0.5 eV lower.", "As a test of the program alone, VASP made r²SCAN+rVV10 single points on the same structures for 1099 steps of smaller fragments without spin. Its barriers differed from our DFT code's by a mean 0.004 eV (0.6% of their mean size), and by at most 0.03."], "outcome": "The top is a saddle that was converged on DFT's forces, with a negative curvature along its mode. DFT relaxations from its two sides gave the structures before and after it. Those could stop at 0.05 eV/Å, so either may be a shelf and no true minimum. It's the highest point of a path of several stages, not all of which DFT followed. The reactants are still whole on both sides of this saddle, so it only changes how they're bound. ", "top_above_the_reactants_eV": {"r²SCAN+rVV10": 1.1, "optB88-vdW": 0.79, "RPBE": 0.78}, "top_above_the_free_molecule_eV": {"r²SCAN+rVV10": -1.4, "optB88-vdW": -1.55, "RPBE": 0.49, "signs": "differ, but only by RPBE's"}, "reaction_energy_eV": {"rev-vdW-DF2": -1.38, "r²SCAN+rVV10": -0.97, "RPBE": -1.08, "signs": "agree"}, "rates": {"about": "By transition-state theory, at kT/h over the highest in free energy of the top and the two sides, with no tunnelling, diffusion or count of equivalent paths. Where two fragments meet, a constant is per site, and is to be multiplied by both coverages. The adsorbate's atoms vibrate harmonically on a rigid slab, with imaginary modes and those under 50 cm⁻¹ raised to that, which understates the entropy of what is loosely bound.", "°C": [200, 300, 400], "forward": {"rev-vdW-DF2_zero_point_change_to_the_top_eV": -0.02, "rev-vdW-DF2_prefactor_over_the_top_at_300_°C_per_s": "1.3e+12", "log10_rate_constant_per_s": {"rev-vdW-DF2": [4.5, 5.8, 6.8], "r²SCAN+rVV10": [0.6, 2.6, 4.0], "optB88-vdW": [3.9, 5.3, 6.3], "RPBE": [4.0, 5.4, 6.4], "range": [3.9, 3.2, 2.8], "range_without_RPBE": [3.9, 3.2, 2.8]}}, "backward": {"rev-vdW-DF2_zero_point_change_to_the_top_eV": -0.01, "rev-vdW-DF2_prefactor_over_the_top_at_300_°C_per_s": "1.6e+12", "log10_rate_constant_per_s": {"rev-vdW-DF2": [-10.2, -6.3, -3.6], "r²SCAN+rVV10": [-9.8, -5.9, -3.2], "optB88-vdW": [-9.8, -6.0, -3.3], "RPBE": [-7.5, -4.0, -1.6], "range": [2.7, 2.3, 2.0], "range_without_RPBE": [0.4, 0.4, 0.4]}}, "from_the_gas": {"about": "Of an ideal gas that is trapped at every collision, and then either leaves or takes this step, on 15 sites a nm².", "collisions_per_site_and_s_at_10_Pa": [5000.0, 4500.0, 4200.0], "log10_chance_per_collision": {"rev-vdW-DF2": [0.0, 0.0, 0.0], "r²SCAN+rVV10": [0.0, 0.0, 0.0], "optB88-vdW": [0.0, 0.0, 0.0], "RPBE": [-11.2, -10.2, -9.4], "range": [11.2, 10.2, 9.4], "range_without_RPBE": [0.0, 0.0, 0.0]}}}, "in_rev-vdW-DF2": {"apart": {"Ni(dmap)2*": "O to 1 Al (×2)", "Ni(dmap)*": "Ni to 2 Al and 2 Ni; O to 1 Al", "dmap*": "O to 2 Al and 1 Ni; N to 1 Al"}, "along_the_path": {"before": {"eV_against_the_top_on_the_structures_mesh": -0.2, "parting_Ni1–O8_Å": 1.93, "bonded": "O to 1 Al"}, "top": {"eV_against_the_top_on_the_structures_mesh": 0.0, "parting_Ni1–O8_Å": 1.93, "bonded": "Ni to 1 Al; O to 1 Al"}, "after": {"eV_against_the_top_on_the_structures_mesh": -0.66, "parting_Ni1–O8_Å": 1.9, "bonded": "Ni to 2 Al and 1 Ni; O to 1 Al (×2)"}}, "at_the_top": {"bonds_to_the_slab_Å": {"Ni1–Al(s)": [2.76], "O8–Al(s)": [1.88]}, "own_bonds_Å": {"C2–C6": 1.52, "Ni1–O8": 1.93, "C6–O8": 1.45, "C6–C9": 1.53, "Ni1–N12": 2.06, "C9–N12": 1.48, "N12–C13": 1.48, "N12–C17": 1.48, "C21–C25": 1.52, "Ni1–O27": 1.83, "C25–O27": 1.41, "C25–C28": 1.52, "Ni1–N31": 2.15, "C28–N31": 1.49, "N31–C32": 1.48, "N31–C36": 1.47}, "bader_charge_e": -0.42, "bader_charges_e": {"C2": 0.03, "C6": 0.46, "O8": -1.24, "C9": 0.28, "N12": -0.92, "C13": 0.31, "C17": 0.29, "C21": 0.01, "C25": 0.54, "O27": -1.01, "C28": 0.28, "N31": -0.94, "C32": 0.31, "C36": 0.3}, "work_function_eV": {"clean": 4.87, "with_it": 3.49}, "moment_of_the_cell_μB": 0.17, "largest_move_of_a_slab_atom_Å": 0.37, "wavenumbers_cm-1": "79i 32 44 49 76 85 96 97 116 140 148 151 170 180 193 215 218 224 237 242 243 265 271 305 315 320 336 376 392 400 426 447 453 463 484 496 521 618 666 786 821 836 845 896 905 911 920 981 988 997 1008 1026 1060 1064 1068 1079 1081 1103 1117 1150 1157 1168 1175 1228 1232 1246 1264 1287 1303 1307 1334 1342 1343 1351 1360 1377 1383 1397 1399 1411 1414 1420 1422 1424 1425 1428 1430 1439 1444 1445 1452 1458 1465 2753 2757 2873 2877 2878 2888 2891 2896 2924 2929 2943 2954 2965 2981 2998 3008 3009 3011 3012 3015 3023 3040 3072 3082", "structure_Å": "Ni1 0.00 0.00 2.79; C2 3.21 1.19 4.07; H3 3.49 2.18 3.67; H4 4.08 0.78 4.60; H5 2.40 1.35 4.80; C6 2.80 0.29 2.92; H7 3.65 0.29 2.19; O8 1.65 0.84 2.24; C9 2.53 -1.18 3.21; H10 3.28 -1.61 3.91; H11 2.63 -1.72 2.25; N12 1.15 -1.45 3.69; C13 1.05 -1.28 5.15; H14 0.00 -1.43 5.46; H15 1.68 -2.04 5.66; H16 1.38 -0.29 5.46; C17 0.74 -2.83 3.37; H18 1.42 -3.56 3.85; H19 0.75 -2.97 2.28; H20 -0.29 -2.98 3.72; C21 -3.88 -0.86 3.65; H22 -4.18 -0.66 2.61; H23 -3.87 -1.95 3.80; H24 -4.62 -0.41 4.33; C25 -2.49 -0.29 3.92; H26 -2.26 -0.48 5.00; O27 -1.53 -0.94 3.11; C28 -2.41 1.21 3.65; H29 -2.72 1.39 2.61; H30 -3.06 1.80 4.33; N31 -0.99 1.64 3.77; C32 -0.60 1.70 5.19; H33 -1.21 2.46 5.72; H34 -0.74 0.74 5.68; H35 0.46 2.00 5.26; C36 -0.80 2.97 3.19; H37 -1.39 3.73 3.73; H38 -1.11 2.95 2.14; H39 0.27 3.24 3.22; Al(s) -0.69 -0.65 0.19; Al(s) 1.66 1.02 0.37"}}, "notes": ["Ni(dmap)2* is taken as it lands from the gas, with no full bond from its Ni to the slab. A form with one may be much lower, and may be the one in which it lands on another face.", "Whatever has over nine atoms other than H is in a wider cell than the rest. Each energy is taken against its own cell's clean slab."], "run_times": ["a search for a fragment's poses with the learned potential PET-MAD (151 atoms): 1,405 s on 16 vCPUs (AMD EPYC).", "a search for a step's saddles with the learned potential PET-MAD, 2 runs (151 atoms): 4,137 to 4,364 s each on 16 vCPUs (AMD EPYC, Intel Xeon).", "rev-vdW-DF2 search for a saddle and its ends in our DFT code, with the learned potential PET-MAD choosing the steps, 2 runs (151 atoms): 26,014 to 29,643 s each on 16 vCPUs (Intel Xeon).", "rev-vdW-DF2 relaxation of a slab in our DFT code (112 atoms): 39 s on 16 vCPUs (AMD EPYC).", "rev-vdW-DF2 single point on a slab in our DFT code, with a search for lower electronic states, 2 runs (112 atoms): 30 to 340 s each on 16 vCPUs (AMD EPYC).", "r²SCAN+rVV10 single point on a slab in our DFT code, with a search for lower electronic states (112 atoms): 181 s on 16 vCPUs (AMD EPYC).", "optB88-vdW single point on a slab in our DFT code, with a search for lower electronic states (112 atoms): 49 s on 16 vCPUs (AMD EPYC).", "RPBE single point on a slab in our DFT code, with a search for lower electronic states (112 atoms): 39 s on 16 vCPUs (AMD EPYC).", "searches for saddles and their ends with a learned potential, and not DFT (151 atoms): 34 s on one shared H100.", "rev-vdW-DF2 relaxation of a held top in our DFT code, with the learned potential PET-MAD choosing the steps (151 atoms): 296 s on 16 vCPUs (AMD EPYC).", "rev-vdW-DF2 single point on a slab in our DFT code, with a search for lower electronic states (151 atoms): 1,075 s on 32 vCPUs (Intel Xeon).", "r²SCAN+rVV10 single point on a slab in our DFT code, with a search for lower electronic states (151 atoms): 2,796 s on 32 vCPUs (Intel Xeon).", "optB88-vdW single point on a slab in our DFT code, with a search for lower electronic states (151 atoms): 662 s on 32 vCPUs (Intel Xeon).", "RPBE single point on a slab in our DFT code, with a search for lower electronic states (151 atoms): 711 s on 32 vCPUs (Intel Xeon).", "rev-vdW-DF2 force constants of an adsorbate by finite differences in our DFT code, 7 runs (151 atoms): 1,770 to 7,171 s each on 16 vCPUs (AMD EPYC, Intel Xeon)."]}